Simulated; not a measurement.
{"formula": "C14H15BrO4S", "space_group": "P-1", "property": "electric field gradients and quadrupole couplings", "method": {"name": "r²SCAN+rVV10", "program": "dft", "known_error": "In our tests on 74 crystals, 83 quadrupole couplings of various elements lay typically 10% from the measured ones, and within 25% four times in five, though small ones can be far off."}, "notes": ["The gradients are for atoms at rest. Vzz is the tensor's principal value of largest size. A coupling is the size of eQVzz/h, for the isotope's tabulated quadrupole moment Q (Stone, IAEA, INDC(NDS)-0833, 2021). A site's number counts its element's sites in the structure's order.", "Our tests had no ²H. Where water or a CH₃, NH₃ or NH₄ group turns, a measured coupling is an average, and can be far smaller.", "The remaining notes are on the crystal's structure and ground state.", "In a crystal of molecules, the gap in r²SCAN+rVV10 was typically 35 to 45% narrower than by G₀W₀ in our tests."], "caution": "Some of these results are doubtful; see the notes after them.", "structure": {"cell": {"a": 7.883, "b": 9.781, "c": 10.531, "alpha": 70.3, "beta": 82.2, "gamma": 66.19}, "sites": [["C", "2i", 0.0078, 0.3888, 0.2372], ["C", "2i", 0.0214, 0.9861, 0.3075], ["C", "2i", 0.0641, 0.9572, 0.1724], ["C", "2i", 0.0966, 0.2116, 0.2685], ["C", "2i", 0.1381, 0.0565, 0.6212], ["C", "2i", 0.1415, 0.466, 0.2058], ["C", "2i", 0.2537, 0.4774, 0.2862], ["C", "2i", 0.2922, 0.6043, 0.0694], ["C", "2i", 0.3511, 0.695, 0.9554], ["C", "2i", 0.3551, 0.5668, 0.1996], ["C", "2i", 0.4593, 0.2853, 0.8953], ["C", "2i", 0.4777, 0.7523, 0.9747], ["C", "2i", 0.4757, 0.2529, 0.4891], ["C", "2i", 0.4849, 0.6215, 0.219], ["H", "2i", 0.0559, 0.9706, 0.8941], ["H", "2i", 0.0757, 0.5877, 0.6742], ["H", "2i", 0.0887, 0.5626, 0.8466], ["H", "2i", 0.0963, 0.1837, 0.5931], ["H", "2i", 0.0945, 0.8338, 0.1867], ["H", "2i", 0.1772, 0.022, 0.5299], ["H", "2i", 0.1447, 0.9245, 0.3715], ["H", "2i", 0.1836, -0.0165, 0.1245], ["H", "2i", 0.2594, 0.0001, 0.6871], ["H", "2i", 0.3012, 0.7205, 0.8559], ["H", "2i", 0.4187, 0.6977, 0.5494], ["H", "2i", 0.4615, 0.4079, 0.6818], ["H", "2i", 0.4705, 0.1763, 0.1108], ["H", "2i", 0.4768, 0.1739, 0.4361], ["H", "2i", 0.5069, 0.8084, 0.4028], ["O", "2i", 0.0359, 0.8449, 0.7144], ["O", "2i", 0.1651, 0.5402, 0.0731], ["O", "2i", 0.258, 0.5356, 0.5108], ["O", "2i", 0.2612, 0.1322, 0.2802], ["S", "2i", 0.2493, 0.4099, 0.4632], ["Br", "2i", 0.29, 0.1995, 0.8742]], "relaxed_in": "r²SCAN+rVV10", "starting_structure": "a measured one from the Crystallography Open Database"}, "values": {"sites": {"C1": {"Vzz_1e21_V_per_m2": 1.35, "asymmetry": 0.9}, "C2": {"Vzz_1e21_V_per_m2": 5.14, "asymmetry": 0.11}, "C3": {"Vzz_1e21_V_per_m2": 0.77, "asymmetry": 0.2}, "C4": {"Vzz_1e21_V_per_m2": 3.48, "asymmetry": 0.94}, "C5": {"Vzz_1e21_V_per_m2": 0.67, "asymmetry": 0.41}, "C6": {"Vzz_1e21_V_per_m2": -3.46, "asymmetry": 0.51}, "C7": {"Vzz_1e21_V_per_m2": 1.01, "asymmetry": 0.96}, "C8": {"Vzz_1e21_V_per_m2": -3.42, "asymmetry": 0.78}, "C9": {"Vzz_1e21_V_per_m2": 2.38, "asymmetry": 0.21}, "C10": {"Vzz_1e21_V_per_m2": 1.88, "asymmetry": 0.6}, "C11": {"Vzz_1e21_V_per_m2": -3.35, "asymmetry": 0.86}, "C12": {"Vzz_1e21_V_per_m2": 2.46, "asymmetry": 0.39}, "C13": {"Vzz_1e21_V_per_m2": 2.19, "asymmetry": 0.1}, "C14": {"Vzz_1e21_V_per_m2": 2.36, "asymmetry": 0.46}, "H1": {"Vzz_1e21_V_per_m2": 2.77, "asymmetry": 0.03, "isotope": "2H", "quadrupole_coupling_size_MHz": 0.192, "highest_NQR_line_MHz": 0.145}, "H2": {"Vzz_1e21_V_per_m2": 2.41, "asymmetry": 0.05, "isotope": "2H", "quadrupole_coupling_size_MHz": 0.166, "highest_NQR_line_MHz": 0.127}, "H3": {"Vzz_1e21_V_per_m2": 2.7, "asymmetry": 0.06, "isotope": "2H", "quadrupole_coupling_size_MHz": 0.187, "highest_NQR_line_MHz": 0.143}, "H4": {"Vzz_1e21_V_per_m2": 2.75, "asymmetry": 0.03, "isotope": "2H", "quadrupole_coupling_size_MHz": 0.19, "highest_NQR_line_MHz": 0.144}, "H5": {"Vzz_1e21_V_per_m2": 2.82, "asymmetry": 0.03, "isotope": "2H", "quadrupole_coupling_size_MHz": 0.195, "highest_NQR_line_MHz": 0.148}, "H6": {"Vzz_1e21_V_per_m2": 2.82, "asymmetry": 0.02, "isotope": "2H", "quadrupole_coupling_size_MHz": 0.195, "highest_NQR_line_MHz": 0.147}, "H7": {"Vzz_1e21_V_per_m2": 2.67, "asymmetry": 0.07, "isotope": "2H", "quadrupole_coupling_size_MHz": 0.185, "highest_NQR_line_MHz": 0.142}, "H8": {"Vzz_1e21_V_per_m2": 2.79, "asymmetry": 0.03, "isotope": "2H", "quadrupole_coupling_size_MHz": 0.192, "highest_NQR_line_MHz": 0.146}, "H9": {"Vzz_1e21_V_per_m2": 2.77, "asymmetry": 0.03, "isotope": "2H", "quadrupole_coupling_size_MHz": 0.191, "highest_NQR_line_MHz": 0.145}, "H10": {"Vzz_1e21_V_per_m2": 2.84, "asymmetry": 0.07, "isotope": "2H", "quadrupole_coupling_size_MHz": 0.196, "highest_NQR_line_MHz": 0.15}, "H11": {"Vzz_1e21_V_per_m2": 2.72, "asymmetry": 0.04, "isotope": "2H", "quadrupole_coupling_size_MHz": 0.188, "highest_NQR_line_MHz": 0.143}, "H12": {"Vzz_1e21_V_per_m2": 2.75, "asymmetry": 0.08, "isotope": "2H", "quadrupole_coupling_size_MHz": 0.19, "highest_NQR_line_MHz": 0.146}, "H13": {"Vzz_1e21_V_per_m2": 2.79, "asymmetry": 0.08, "isotope": "2H", "quadrupole_coupling_size_MHz": 0.192, "highest_NQR_line_MHz": 0.148}, "H14": {"Vzz_1e21_V_per_m2": 2.76, "asymmetry": 0.03, "isotope": "2H", "quadrupole_coupling_size_MHz": 0.191, "highest_NQR_line_MHz": 0.144}, "H15": {"Vzz_1e21_V_per_m2": 2.75, "asymmetry": 0.03, "isotope": "2H", "quadrupole_coupling_size_MHz": 0.19, "highest_NQR_line_MHz": 0.144}, "O1": {"Vzz_1e21_V_per_m2": 14.9, "asymmetry": 0.37, "isotope": "17O", "quadrupole_coupling_size_MHz": 9.23, "highest_NQR_line_MHz": 2.7}, "O2": {"Vzz_1e21_V_per_m2": 14.2, "asymmetry": 0.33, "isotope": "17O", "quadrupole_coupling_size_MHz": 8.8, "highest_NQR_line_MHz": 2.58}, "O3": {"Vzz_1e21_V_per_m2": 16.6, "asymmetry": 0.27, "isotope": "17O", "quadrupole_coupling_size_MHz": 10.3, "highest_NQR_line_MHz": 3.03}, "O4": {"Vzz_1e21_V_per_m2": -14.9, "asymmetry": 0.03, "isotope": "17O", "quadrupole_coupling_size_MHz": 9.2, "highest_NQR_line_MHz": 2.76}, "S": {"Vzz_1e21_V_per_m2": -20.0, "asymmetry": 0.22, "isotope": "33S", "quadrupole_coupling_size_MHz": 33.6, "highest_NQR_line_MHz": 16.9}, "Br": {"Vzz_1e21_V_per_m2": 73.2, "asymmetry": 0.07, "Vzz_axis": "towards a neighbouring C", "isotope": "79Br", "quadrupole_coupling_size_MHz": 546, "highest_NQR_line_MHz": 273}}}, "ground_state": {"method": "r²SCAN+rVV10", "program": "dft", "energy_above_hull_meV_per_atom": 220, "magnetic_order": "none"}, "notes_on_the_results": {"notes": ["By Löwdin's projections, Br's p orbital along the axis of Vzz holds 1.21 electrons, and the two across it 1.95 each on average. These counts move charge from anions to cations, so they compare only between sites with like neighbours, and to about 0.03 electron. In our tests such counts followed large changes of a gradient, but not always those of about 10%.", "Where the asymmetry is near 1, Vzz's sign and axis say little.", "The remaining notes are on the crystal's structure and ground state.", "Its volume ends 7% smaller than in the measured structure from which it began. The calculation leaves out thermal and zero-point expansion."]}, "run_times": {"this_property": ["r²SCAN+rVV10 single point with electric field gradients (70 atoms, 60 k-points): 40 s on 16 vCPUs (Intel Xeon).", "r²SCAN+rVV10 single point (70 atoms, 60 k-points): 48 s on 16 vCPUs (Intel Xeon).", "Together these used 23 vCPU-minutes."]}}